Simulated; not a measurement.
{"formula": "La2Pd3AlSn4", "space_group": "P-4m2", "property": "orbital make-up of the electronic states", "method": {"name": "r²SCAN, with Löwdin's projections of the states", "program": "our DFT code", "known_error": "In our tests on 61 crystals, our DFT code and VASP agreed within 0.05 eV on a centre and 1 point on a share nine times in ten, but another choice of orbitals often changes a share by 10 to 60% of itself, and typically moves a centre by 0.1 eV, or by 0.3 for an early metal's d and 0.7 for a metal's p."}, "notes": ["Our DFT code projects the states on free atoms' orbitals, made orthogonal by Löwdin's method, and our own script averages over energy, so counts and shares are approximate.", "A shell's centre is the mean energy of the middle 80% of its filled states, over all its element's atoms, and its marks are the means around their 10% and 90% points. Its count includes its share of the bonds, so a formally empty shell has one too.", "Energies are from the Fermi level, and states are counted down to −12 eV, or −17 for La 5d, Al 3p, Sn 5s and Sn 5p. A shell may have gaps between its marks, so its centre is a mean and needn't be a level. Weight in a distant band can pull a mark far out, and the centre too.", "Densities of states are of both spins, and are converged to about 5%, except beside narrow peaks and in dips. Those at the Fermi level are averaged over about 0.1 eV, so beside a steep edge they take in its tail.", "The rest of the states lies in shells that aren't named, such as most elements' outer s, or in no orbital, as between the atoms. Most metals' empty p shells aren't projected on, so their neighbours' counts and shares take in part of that weight.", "The d shell of La is wide enough to take in part of the neighbours' states, so its weight in the filled states and at the Fermi level can be too high.", "The f shell of La is empty in the free atom, so its count is mixed in from other states, and its weight in the filled states and at the Fermi level depends much on the projection.", "These states are calculated without spin–orbit coupling, which would split Sn 5p."], "structure": {"cell": {"a": 4.445, "c": 11.581}, "sites": [["La", "2g", 0, 0.5, 0.252], ["Pd", "1a", 0, 0, 0], ["Pd", "2g", 0, 0.5, 0.635], ["Al", "1b", 0.5, 0.5, 0], ["Sn", "1c", 0.5, 0.5, 0.5], ["Sn", "1d", 0, 0, 0.5], ["Sn", "2g", 0, 0.5, 0.8612]], "relaxed_in": "r²SCAN", "starting_structure": "a calculated one from the Alexandria database"}, "values": {"filled_shells": {"La 5d": {"electrons_per_atom": 2.1, "centre_eV": -2.3, "lower_mark_eV": -6.7, "upper_mark_eV": -0.4}, "La 4f": {"electrons_per_atom": 0.2, "centre_eV": -1.64, "lower_mark_eV": -4.5, "upper_mark_eV": -0.2}, "Pd 4d": {"electrons_per_atom": 9.3, "centre_eV": -3.4, "lower_mark_eV": -4.7, "upper_mark_eV": -1.9}, "Al 3p": {"electrons_per_atom": 2.1, "centre_eV": -3.8, "lower_mark_eV": -8.3, "upper_mark_eV": -1.0}, "Sn 5s": {"electrons_per_atom": 1.3, "centre_eV": -7.83, "lower_mark_eV": -9.8, "upper_mark_eV": -2.7}, "Sn 5p": {"electrons_per_atom": 2.8, "centre_eV": -3.05, "lower_mark_eV": -6.2, "upper_mark_eV": -0.7}}, "states_at_the_fermi_level_per_eV_per_atom": 0.36, "mean_states_per_eV_per_atom_in_ranges_from_the_fermi_level": {"−1.5 to 0 eV": 0.52, "−0.3 to 0 eV": 0.38, "0 to 0.3 eV": 0.37, "0 to 1.5 eV": 0.41}, "shares_at_the_fermi_level_percent": {"Sn 5p": 35, "La 5d": 30, "Pd 4d": 15, "La 4f": 5, "Al 3p": 4, "Sn 5s": 3, "the rest": 7}, "states_at_the_fermi_level_per_eV_per_atom_of_its_element": {"La 5d": 0.54, "La 4f": 0.093, "Pd 4d": 0.18, "Al 3p": 0.13, "Sn 5s": 0.031, "Sn 5p": 0.32}}, "ground_state": {"method": "r²SCAN", "program": "our DFT code", "energy_above_hull_meV_per_atom": 71, "magnetic_order": "none"}, "notes_on_the_results": {"notes": ["Within 1.5 eV of the Fermi level the density of states, per eV and atom and averaged over about 0.1 eV, is highest (1.12) at the upper end of that range. Within 1.5 eV of the Fermi level it is lowest (0.24) at +0.90 eV."]}, "run_times": {"this_property": ["Our DFT code, r²SCAN single point with density of states (10 atoms, 192 k-points, 1,350-point k-mesh for the density of states): 34 s on 16 vCPUs (Intel Xeon)."]}}